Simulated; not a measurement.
{"formula": "Ca2ZnGe2O7", "space_group": "P-42_1m", "property": "pair of antisites", "of": {"defect": "two of Ca, Ge and Zn on each other's sites", "charge": 0}, "method": {"name": "r²SCAN supercell, relaxed in a fixed cell", "program": "dft", "known_error": "It wasn't checked against measurement; in our tests larger cells changed it by up to 0.52 eV, and may change it by more where the two atoms aren't neighbours or leave their sites."}, "notes": ["Only the neutral defect was calculated, though in a crystal with a gap a charged one may cost less.", "The remaining notes are on the crystal's structure and ground state.", "The gap in r²SCAN is typically 20 to 30% too narrow, by our tests."], "values": {"energy_to_exchange_two_nearby_atoms_eV": null}, "structure": {"cell": {"a": 7.959, "c": 5.155}, "sites": [["Ca", "4e", 0.1661, 0.6661, 0.4917], ["Zn", "2a", 0, 0, 0], ["Ge", "4e", 0.3549, 0.8549, 0.0568], ["O", "2c", 0, 0.5, 0.7985], ["O", "4e", 0.3604, 0.8604, 0.7234], ["O", "8f", 0.0864, 0.1732, 0.7747]], "relaxed_in": "r²SCAN", "starting_structure": "a measured one from the Crystallography Open Database"}, "ground_state": {"method": "r²SCAN", "program": "dft", "energy_above_hull_meV_per_atom": 29, "magnetic_order": "none"}, "notes_on_the_results": {"notes": ["Its energy isn't settled. Of the 41 atoms over 5.1 Å away, it moves 3 by more than the 0.5 Å that is allowed. The largest such move is O's 0.64 Å, so the supercell may be too small for it, or the crystal unstable. The crystal itself has a lower form, into which the defect lets it relax. With both atoms back on their own sites, the supercell of 96 atoms relaxes to 7 meV per atom under the crystal, or 0.69 eV in all. There O has moved furthest, by 0.66 Å, and to within 0.1 Å the space group is I-4. In a supercell of 96 atoms that repeats every 11.3 Å, the calculation gave 1.30 eV for the exchange of Ge–Zn (3.07 Å). The swap is set against the supercell relaxed without it, which lies 0.69 eV under the undistorted crystal. A lone swap's energy in this crystal may be very different, so nothing here counts as a value. A learned potential (PET-OMat) finds the crystal itself ready to distort, as DFT does, so DFT started from the undistorted crystal. Other minima weren't looked for, and one may be lower."]}, "run_times": {"this_property": ["The learned potential PET-OMat, relaxations of a supercell with an antisite pair (96 atoms, 5 defect positions): 87 s on 16 vCPUs (AMD EPYC).", "r²SCAN relaxation in a fixed cell, 6 runs (96 atoms, 9 k-points): from 81 s (10 steps) to 4.1 min (13 steps) on 16 vCPUs, summing to 14 min.", "r²SCAN single point, 12 runs (96 atoms): from 36 s (16 k-points) to 90 s (9 k-points, spin-polarised) on 16 vCPUs, summing to 14 min.", "r²SCAN single point, 2 runs (24 atoms): 14 s (36 k-points) and 20 s (64 k-points) on 4 vCPUs (AMD EPYC).", "Together these used 7.9 vCPU-hours.", "Its runs, timed or not, include those on the perfect crystal."]}}